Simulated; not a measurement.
{"formula": "Ca2Au3Al4Si2", "space_group": "Cmmm", "property": "plasma frequency and Fermi velocity", "method": {"name": "r²SCAN", "program": "The DFT code and BoltzTraP2 26.3.1", "known_error": "In our tests on 28 metals, its plasma frequencies missed the measured ones by 13% in the median and were mostly too high, most of all in the magnets Fe and FeSn, at 1.7 and 2.6 times the measured."}, "notes": ["BoltzTraP2 interpolated the bands from 3220 irreducible k-points. The sums over the Fermi surface are at 300 K, without spin–orbit coupling. The plasma frequency is Drude's, unscreened. All electrons are taken to have one mean free path λ, which isn't calculated. Correlations that make electrons heavier are left out."], "values": {"plasma_frequency_eV": 5.2, "rms_fermi_velocity_1e5_m_per_s": 7.92, "resistivity_times_mean_free_path_1e-16_ohm_m2": 14.9, "lowest_plasma_frequency_eV": 3.59, "highest_plasma_frequency_eV": 6.21, "resistivity_times_mean_free_path_along_best_axis_1e-16_ohm_m2": 10.7, "resistivity_times_mean_free_path_along_worst_axis_1e-16_ohm_m2": 29.1}, "structure": {"cell": {"a": 4.069, "b": 24.568, "c": 4.299}, "sites": [["Ca", "4i", 0, 0.1769, 0], ["Au", "2a", 0, 0, 0], ["Au", "4j", 0, 0.3754, 0.5], ["Al", "4i", 0, 0.4357, 0], ["Al", "4j", 0, 0.06, 0.5], ["Si", "4j", 0, 0.2759, 0.5]], "relaxed_in": "r²SCAN", "starting_structure": "a calculated one, made by putting other elements into a structure from the Materials Project or the Crystallography Open Database and relaxing it with the learned potential PET-OMat"}, "ground_state": {"method": "r²SCAN", "program": "dft", "energy_above_hull_meV_per_atom": 0, "magnetic_order": "none"}, "notes_on_the_results": {"notes": ["The plasma frequency is 6.21 eV along a, 5.44 along c and 3.59 along b, with a root mean square of 5.20. On their own k-mesh, these sums have 0.32 states per eV and atom at the Fermi level.", "The resistivity times λ is 10.7 × 10⁻¹⁶ Ω m² along a, 13.7 along c and 29.1 along b, with a harmonic mean of 14.9."]}, "run_times": {"this_property": ["r²SCAN single point with band energies, 8 runs (11 atoms, 200 k-points): from 10 s (bands at 85 k-points) to 36 s (bands at 1,610 k-points) on 16 vCPUs (AMD EPYC), summing to 2.7 min.", "BoltzTraP2, band interpolation and Boltzmann transport, 3 runs (11 atoms, 6 bands): from 6 s (85 irreducible k-points) to 12 s (1,152 irreducible k-points) on 4 vCPUs (AMD EPYC), summing to 27 s.", "BoltzTraP2, band interpolation and Boltzmann transport (11 atoms, 6 bands, 3,220 irreducible k-points): 50 s on 32 vCPUs (AMD EPYC).", "Together these used 72 vCPU-minutes."]}}